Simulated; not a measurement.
{"formula": "Rb2BrClF8", "space_group": "Immm", "property": "spin–orbit splittings at the band edges", "method": {"name": "r²SCAN with spin–orbit coupling", "program": "dft", "known_error": "In our tests on 11 semiconductors with no atom heavier than tellurium, r²SCAN's split-off energies were typically 5% under the measured ones (in Carrier and Wei, arXiv:cond-mat/0403409), while its gaps are usually too narrow, and its spin splittings have had only one test against measurement (Sakano et al., arXiv:1205.3005)."}, "notes": ["The bands, and so the gap, were made self-consistent with spin–orbit coupling, with no atom moved.", "The crystal has an inversion, which with time reversal keeps every level twofold, so no band's spins are split.", "Coordinates of k are in the reciprocal axes of the conventional cell.", "The remaining notes are on the crystal's structure and ground state.", "The gap of a halide in r²SCAN is typically 25 to 35% too narrow, by our tests."], "structure": {"cell": {"a": 5.308, "b": 6.594, "c": 11.707}, "sites": [["Rb", "4i", 0, 0, 0.2857], ["Br", "2b", 0, 0.5, 0.5], ["Cl", "2d", 0.5, 0, 0.5], ["F", "4h", 0, 0.2117, 0.5], ["F", "4j", 0.5, 0, 0.1643], ["F", "8l", 0, 0.3073, 0.1111]], "relaxed_in": "r²SCAN", "starting_structure": "a calculated one, made by putting other elements into a structure from the Materials Project or the Crystallography Open Database and relaxing it with the learned potential PET-OMat"}, "values": {"r²SCAN_gap_without_the_coupling_eV": 3.71, "r²SCAN_gap_with_the_coupling_eV": 3.71, "valence_top_at": "Γ", "conduction_bottom_at": "zone-boundary point k = (0, 0, 1)", "valence_spin_splitting_meV": 0, "valence_spin_splitting_coefficient_α_eV_Å": 0, "conduction_spin_splitting_meV": 0, "conduction_spin_splitting_coefficient_α_eV_Å": 0}, "ground_state": {"method": "r²SCAN", "program": "dft", "energy_above_hull_meV_per_atom": 22, "magnetic_order": "none"}, "notes_on_the_results": {"notes": ["Without the coupling, neither edge is a threefold level that lies clear of the other bands, so no split-off energy is given."]}, "run_times": {"this_property": ["r²SCAN+SOC single point with band energies (12 atoms, 48 k-points, with a search for the band edges over many further k-points): 7 s on 16 vCPUs (AMD EPYC)."]}}